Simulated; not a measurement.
{"formula": "Rh3PtIn4", "space_group": "I4/mmm", "property": "optical response and colour of a metal", "method": {"name": "r²SCAN", "program": "dft", "known_error": "In our tests on 21 metals, its reflectance near 633 nm missed the measured one by 4 percentage points in the median, but by 19 to 28 in copper, TiN and AuAl₂, and in an earlier test by 38 in VN."}, "notes": ["The spectrum is that of independent particles, without local fields or spin–orbit coupling. The free electrons' damping isn't calculated, but taken as 0.1 eV. The transitions between bands are smeared by 0.1 eV, and their lifetimes, which would smooth peaks and dips, are left out.", "A reflectance is a flat surface's at normal incidence, and the colour is that of its mirror reflection in daylight. They and ε are means over polarisations. The film is free-standing and has that mean ε, and the sunlight is AM1.5G. The sphere is far smaller than the wavelength, and a value for a range is a mean over photon energy.", "The lowest plasmon is taken as the first energy at which ε₁ rises through zero with an ε₂ under 2, or under 5 if that zero is sharp. The strongest peak of energy loss can lie far higher. Over 8 eV ε₁ often grazes zero, so the plasmon can be many eV wide, and another zero could have counted. Its energy hasn't been tested against measurement."], "caution": "The crystal's structure or ground state is in some doubt; see the notes after the results.", "structure": {"cell": {"a": 4.647, "c": 12.42}, "sites": [["Rh", "2a", 0, 0, 0], ["Rh", "4e", 0, 0, 0.2488], ["Pt", "2b", 0, 0, 0.5], ["In", "8g", 0, 0.5, 0.1263]], "relaxed_in": "r²SCAN", "starting_structure": "a calculated one from the Alexandria database"}, "values": {"unscreened_plasma_energy_of_free_electrons_eV": 5.38, "least_unscreened_plasma_energy_over_polarisations_eV": 4.19, "polarisation_of_plasmon_and_onset": "across c", "lowest_plasmon_eV": 12.21, "interband_onset_eV": null, "reflectance_percent": {"450 nm": 39, "550 nm": 46, "633 nm": 48, "650 nm": 49}, "permittivity_at_633_nm": {"ε1": -0.63, "ε2": 13}, "interband_ε2": {"0.5 eV": 38, "0.75 eV": 17, "1 eV": 14, "1.25 eV": 13, "1.5 eV": 12, "2 eV": 12, "3 eV": 10, "5 eV": 9.0}, "plasmonic_quality_−ε1/ε2_at_633_nm": 0.05, "colour_CIELAB": {"L*": 73, "a*": 1, "b*": 7, "C*": 7}, "sunlight_absorbed_by_an_opaque_piece_percent": 43, "daylight_through_a_10_nm_film_percent": 36, "width_of_hyperbolic_range_eV": 0.0, "absorption_of_a_small_sphere_in_water_um2_per_um3": {"400 to 700 nm": 21, "700 to 1350 nm": 8.0}, "mean_interband_ε2_from_800_to_2500_nm": 16}, "ground_state": {"method": "r²SCAN", "program": "dft", "energy_above_hull_meV_per_atom": 49, "magnetic_order": "none"}, "notes_on_the_results": {"notes": ["The free electrons' plasma energy is 5.38 eV (5.9 across c and 4.2 along c). The plasmon is given for light polarised across c, where the crystal conducts best. That polarisation's ε₁ first rises through zero at 2.47 eV, but with an ε₂ of 9.5 that is too damped to count as a plasmon. The lowest zero that is sharp, or has little loss, is the plasmon at 12.21 eV.", "Up to 8 eV, the mean ε₂ of the transitions between bands has a local peak of 11 at 6.0 eV. For light polarised across c, the ε₂ of the transitions between bands is already over 1 at 0.3 eV, the lowest energy that is looked at, so no onset is given. A clear window, in which it stays under 1 just above the plasmon, is looked for only where the plasmon lies under 5 eV.", "At 633 nm, by axis, ε is −2.0 + 12i across c and 2.1 + 14i along c. Depending on the polarisation, it reflects 49% across c and 46% along c, a contrast of 3 points.", "Between 0.5 and 5 eV, a small sphere of it in water absorbs with its most prominent peak at 4.00 eV, where its cross-section for each volume is 39 μm² per μm³ and ε is 1.5 + 7.3i for the polarisation that absorbs most. The sphere's plasmon needs ε₁ near −3.5 and a small ε₂.", "From 1.36 eV to 2.46 eV, ε₁ is negative for one polarisation and positive for another, and that is the widest of several such stretches. But to count as hyperbolic it has to be larger in size than ε₂ in both, and no such range is 0.05 eV wide. Within that stretch it comes nearest at 1.56 eV, where ε is −6.4 + 12i across c and 3.2 + 16i along c.", "The remaining notes are on the crystal's structure and ground state.", "Started from a learned potential's guess instead, DFT relaxes the crystal into another form, with space group I4/mmm and 16.76 Å³ per atom, which is 14 meV per atom lower, and which the energy above the hull doesn't count."]}, "run_times": {"this_property": ["r²SCAN single point with independent-particle optics (8 atoms, 512 k-points, 125 bands, k·p interpolation between the k-points): 1.8 min on 4 vCPUs (AMD EPYC)."]}}